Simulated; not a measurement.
{"material": "amorphous Ta₅₂Ti₂₈Nb₂₀ oxide", "family": "optical oxide films and glasses", "design": {"base": "Ta", "second": "Nb", "second_percent": 20, "third": "Ti", "third_percent": 28, "fourth": null, "fourth_percent": 0}, "nominal_atomic_percent": {"Nb": 5.95, "O": 70.24, "Ta": 15.48, "Ti": 8.33}, "method": "One cell of this glass, which learned potentials quenched from the melt and DFT then relaxed. One cell's values scatter about the glass's. Springs kept the hot anions from pairing. So fast a quench leaves more disorder than a real glass has, and the composition may really crystallise or unmix. VASP then calculated the cells in r²SCAN+rVV10 at one k-point, without spin. A cell counts as relaxed if no force is over 0.15 eV/Å. A learned potential proposes how the ions follow a strain or a field, and directions in which it slides are pinned. That can leave one cell's modulus a fifth too high. The moduli are Voigt's averages, an upper bound. Neighbours are counted within 1.32 times the cation's usual distance to its three nearest anions, and their means are over the cations. The mean bond length averages each kind of bond's median. The formation energy is from the elements' crystals and molecules, whose runs had their own cutoff and k-meshes, with no correction. The electrons' responses are plain r²SCAN's. The spectrum is of independent electrons on a finer mesh, with the empty bands raised by HSE06's shift. Tauc's line is fitted where α is 30,000 to 200,000 per cm, and no gap is given where it ends well below the cells' lowest transitions. The index is at 633 nm, from ε∞ in a finite field, with that spectrum's dispersion.", "check_against_measurements": {"summary": "Against measurements on dense films and bulk glasses of oxides and oxynitrides, this method's mean error, and its root-mean-square error in a change, were: density 1% low and 5% (45 cases); Young's modulus 18% low and 21% (29 cases); index 1% high and 3% (34 cases); dielectric constant κ 3% low and 37% (76 cases); Tauc gap 13% low and 23% (31 cases, and 1 with no value). Over amorphous materials of all sorts, they were 1% high and 2% for 50 bond lengths, and 1% high and 13% for 53 coordination numbers. No formation energy or thermal conductivity was compared.", "properties": {"density": {"bar": "met", "least_change_taken_as_resolved": "12%"}, "Young's modulus": {"bar": "missed, with an error in a change of 21% (23% among films), against a bar of 11% and 64% for predicting no change", "least_change_taken_as_resolved": "26%"}, "refractive index": {"bar": "missed, with an error in a change of 4.1% among films, against a bar of 3.5% and 19% for predicting no change", "least_change_taken_as_resolved": "7%"}, "dielectric constant κ": {"bar": "missed, with an error in a change of 37% (45% among films), against a bar of 15% and 90% for predicting no change", "least_change_taken_as_resolved": "57%"}, "Tauc gap": {"bar": "missed, with an error in a change of 23%, against a bar of 9% and 39% for predicting no change", "least_change_taken_as_resolved": "26%"}, "mean bond length": {"bar": "missed, with an error in a change of 2.7% among films, against a bar of 2% and 22% for predicting no change", "least_change_taken_as_resolved": "4%"}, "mean coordination number": {"bar": "missed, with an error in a change of 13% (15% among films), against a bar of 10% and 69% for predicting no change", "least_change_taken_as_resolved": "17%"}}}, "atoms_in_the_cell": {"Nb": 6, "O": 71, "Ta": 16, "Ti": 8}, "density_g_per_cm3": 6.065, "youngs_modulus_gpa": 100.569, "mean_coordination": 5.667, "mean_bond_length_angstrom": 1.959, "formation_energy_ev_per_atom": -3.055, "static_dielectric_constant": 23.708, "refractive_index": 2.191, "tauc_gap_ev": 4.297, "bulk_modulus_gpa": 80.845, "shear_modulus_gpa": 38.9, "electronic_dielectric_constant": 4.57, "hse06_gap_between_levels_at_gamma_ev": 4.273, "failures": [], "structure_from_the_learned_potential": {"cubic_cell_side_angstrom": 11.085, "positions_angstrom": {"Nb": [[2.337, 10.548, 4.736], [0.13, 4.328, 1.504], [0.677, 5.939, 5.025], [9.844, 1.271, 10.669], [5.086, 10.446, 6.811], [9.641, 8.724, 9.738]], "O": [[1.663, 1.385, 5.644], [10.263, 1.662, 3.977], [3.264, 10.516, 6.529], [5.718, 1.383, 6.289], [10.808, 1.837, 9.017], [2.132, 0.646, 8.879], [3.376, 3.625, 5.2], [7.462, 7.39, 5.622], [10.476, 2.364, 6.764], [0.581, 0.749, 0.48], [8.311, 0.555, 0.334], [2.022, 3.036, 7.762], [10.073, 10.67, 2.437], [6.656, 4.995, 5.843], [9.751, 8.624, 7.87], [6.557, 6.676, 8.028], [0.732, 9.81, 4.966], [10.162, 2.485, 1.246], [0.069, 5.398, 2.975], [6.117, 2.904, 4.344], [2.236, 6.419, 4.144], [7.644, 0.664, 3.711], [8.938, 2.966, 10.162], [4.11, 3.482, 10.896], [1.901, 4.729, 1.01], [0.754, 3.703, 4.82], [8.637, 3.815, 3.746], [7.778, 9.369, 9.922], [10.981, 4.772, 10.656], [2.413, 9.524, 10.64], [9.106, 9.672, 5.112], [3.176, 9.128, 3.981], [0.118, 10.747, 7.17], [4.602, 8.585, 1.958], [9.164, 7.124, 3.548], [6.919, 7.076, 0.787], [5.94, 1.889, 10.392], [7.072, 3.074, 8.23], [1.072, 2.862, 2.529], [9.171, 5.306, 1.154], [5.857, 10.294, 5.038], [5.428, 0.821, 2.393], [4.869, 7.038, 4.497], [4.127, 5.935, 6.962], [1.559, 5.459, 6.611], [4.976, 5.484, 9.974], [4.741, 3.612, 7.878], [2.803, 6.574, 10.371], [0.008, 7.525, 5.664], [0.193, 7.695, 10.09], [9.583, 8.195, 0.791], [7.5, 9.016, 2.359], [8.416, 0.917, 8.891], [4.164, 5.947, 1.871], [5.87, 10.532, 0.311], [8.259, 2.741, 6.17], [10.29, 10.398, 10.052], [1.68, 0.626, 3.197], [8.595, 6.77, 9.815], [5.745, 10.878, 8.507], [3.621, 2.831, 2.536], [3.794, 1.041, 4.391], [9.427, 4.455, 8.222], [7.186, 4.753, 10.198], [5.36, 8.141, 10.317], [3.444, 0.914, 0.391], [1.946, 7.693, 1.832], [7.03, 5.731, 3.168], [6.282, 3.294, 1.511], [9.813, 5.17, 5.493], [5.206, 8.601, 6.936]], "Ta": [[4.709, 2.07, 1.188], [3.605, 7.362, 3.104], [8.195, 5.97, 4.745], [8.586, 7.026, 1.721], [9.237, 4.924, 10.012], [5.732, 0.952, 4.262], [2.314, 2.461, 3.998], [6.488, 6.721, 9.862], [5.696, 3.628, 9.576], [1.749, 7.866, 0.01], [8.56, 10.194, 3.389], [3.069, 4.289, 6.895], [0.959, 1.317, 7.512], [9.977, 3.124, 5.054], [6.991, 0.048, 9.988], [5.617, 6.84, 6.297]], "Ti": [[10.47, 9.25, 6.26], [5.957, 8.823, 0.896], [3.525, 5.22, 0.354], [2.079, 0.218, 10.6], [0.035, 1.168, 2.361], [9.053, 2.594, 8.133], [6.489, 3.14, 6.445], [6.954, 3.905, 3.019]]}}, "structure_relaxed_by_dft": {"cubic_cell_side_angstrom": 11.082, "positions_angstrom": {"Nb": [[2.333, 10.553, 4.724], [0.128, 4.326, 1.512], [0.678, 5.928, 5.004], [9.836, 1.267, 10.665], [5.058, 10.435, 6.818], [9.637, 8.712, 9.722]], "O": [[1.659, 1.385, 5.636], [10.241, 1.687, 3.957], [3.236, 10.526, 6.524], [5.705, 1.4, 6.308], [10.8, 1.84, 9.007], [2.141, 0.629, 8.886], [3.382, 3.624, 5.213], [7.459, 7.394, 5.618], [10.479, 2.335, 6.748], [0.569, 0.731, 0.478], [8.303, 0.559, 0.336], [2.031, 3.021, 7.771], [10.069, 10.668, 2.443], [6.648, 5.002, 5.82], [9.746, 8.623, 7.856], [6.555, 6.672, 8.024], [0.712, 9.833, 4.931], [10.159, 2.481, 1.243], [0.049, 5.394, 2.995], [6.096, 2.913, 4.361], [2.249, 6.395, 4.13], [7.636, 0.673, 3.699], [8.936, 2.97, 10.166], [4.132, 3.491, 10.917], [1.901, 4.757, 1.046], [0.753, 3.705, 4.817], [8.599, 3.85, 3.771], [7.764, 9.358, 9.931], [10.997, 4.731, 10.652], [2.43, 9.5, 10.627], [9.092, 9.681, 5.127], [3.172, 9.119, 3.972], [0.136, 10.724, 7.173], [4.599, 8.586, 1.949], [9.176, 7.135, 3.555], [6.925, 7.082, 0.776], [5.944, 1.886, 10.394], [7.091, 3.106, 8.237], [1.074, 2.865, 2.519], [9.193, 5.318, 1.137], [5.865, 10.308, 5.068], [5.407, 0.786, 2.405], [4.876, 7.04, 4.492], [4.126, 5.933, 6.964], [1.545, 5.454, 6.612], [4.984, 5.479, 9.969], [4.757, 3.605, 7.867], [2.809, 6.544, 10.345], [0.008, 7.524, 5.646], [0.183, 7.675, 10.083], [9.589, 8.199, 0.79], [7.505, 9.006, 2.363], [8.403, 0.923, 8.887], [4.2, 5.931, 1.883], [5.862, 10.547, 0.314], [8.247, 2.745, 6.176], [10.275, 10.398, 10.034], [1.687, 0.641, 3.188], [8.601, 6.77, 9.791], [5.737, 10.86, 8.512], [3.634, 2.822, 2.529], [3.794, 1.045, 4.397], [9.46, 4.443, 8.212], [7.201, 4.76, 10.211], [5.344, 8.135, 10.324], [3.432, 0.921, 0.383], [1.947, 7.693, 1.826], [7.037, 5.762, 3.15], [6.301, 3.279, 1.52], [9.814, 5.165, 5.5], [5.17, 8.591, 6.927]], "Ta": [[4.735, 2.038, 1.178], [3.61, 7.361, 3.105], [8.202, 5.97, 4.739], [8.584, 7.037, 1.729], [9.246, 4.916, 10.014], [5.738, 0.967, 4.27], [2.327, 2.467, 3.996], [6.492, 6.724, 9.865], [5.704, 3.638, 9.574], [1.752, 7.839, 11.081], [8.557, 10.193, 3.397], [3.053, 4.3, 6.901], [0.967, 1.306, 7.514], [9.963, 3.134, 5.068], [6.987, 0.051, 9.968], [5.624, 6.836, 6.295]], "Ti": [[10.481, 9.245, 6.245], [5.957, 8.839, 0.892], [3.527, 5.22, 0.375], [2.071, 0.191, 10.603], [0.034, 1.17, 2.361], [9.066, 2.602, 8.121], [6.455, 3.143, 6.473], [6.915, 3.929, 3.031]]}}, "run_times": ["melt and quench on the learned potential PET-MAD-S 1.6 (with VASP's single points, to correct its pressure), 6 runs (101 to 104 atoms): 5,406 to 9,394 s each on 4 vCPUs (AMD EPYC, Intel Xeon).", "r²SCAN+rVV10 relaxation in VASP, 6 runs (101 to 104 atoms): 590 to 2,038 s each on 16 vCPUs (AMD EPYC).", "r²SCAN response to a field in VASP, 4 runs (101 to 104 atoms): 1,660 to 4,119 s each on 16 vCPUs (AMD EPYC, Intel Xeon).", "r²SCAN+rVV10 force constants in VASP, 4 runs (101 to 104 atoms): 730 to 1,019 s each on 16 vCPUs (AMD EPYC, Intel Xeon).", "r²SCAN+rVV10 elastic constants in VASP, 6 runs (101 to 104 atoms): 1,093 to 1,898 s each on 16 vCPUs (AMD EPYC, Intel Xeon).", "HSE06 levels in VASP, 4 runs (101 to 104 atoms): 360 to 467 s each on 16 vCPUs (AMD EPYC, Intel Xeon).", "r²SCAN optical spectrum in VASP, 4 runs (101 to 104 atoms): 734 to 1,361 s each on 16 vCPUs (AMD EPYC, Intel Xeon).", "r²SCAN response to a field in VASP (again, by damped steps, as the Born charges had missed their sum rule) (101 atoms): 5,111 s on 16 vCPUs (AMD EPYC)."]}